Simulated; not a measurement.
{"formula": "CuZn2Ta2O8", "space_group": "C2/c", "property": "phonon spectrum", "method": {"name": "harmonic phonons by finite displacements in r²SCAN", "program": "Our DFT code for the forces and phonopy 4.13 for the dynamical matrices, with our own scripts for the force constants, their interpolation and the sums", "known_error": "In our tests of r²SCAN, 11 of 136 crystals with a measured structure had an imaginary mode, and in 7 crystals whose lowest mode was at 20i to 73i cm⁻¹, VASP's lay within 9 cm⁻¹ of it. Those tests had phonopy's usual interpolation, and not this one, which hasn't been tested against measurement. It's least sure for the softest sound waves, which it can make too stiff or too soft, above all in layers, chains or molecules."}, "notes": ["The force constants are from frozen waves at 6 distinct wavevectors, on a superlattice that is at least 10 Å across.", "The LO–TO splitting is from Born charges and ε∞ found by perturbation theory in our DFT code with PBEsol+U, on the crystal as relaxed in PBEsol+U, with a U of 7 eV on Cu, so the longitudinal modes and the highest frequency are less sure than the rest.", "The zone's boundary is listed only where a wave doubles the cell.", "A negative frequency is an imaginary one.", "Wavevectors q are in the reciprocal axes of the conventional cell.", "The values leave out spin–orbit coupling.", "The remaining notes are on the crystal's structure and ground state.", "r²SCAN can choose the wrong magnetic order, or give one to a crystal that really has none."], "caution": "Some of these results are doubtful; see the notes after them.", "structure": {"cell": {"a": 19.015, "b": 5.929, "c": 5.16, "beta": 91.93}, "sites": [["Cu", "4e", 0, 0.1441, 0.25], ["Zn", "8f", 0.2207, 0.1535, 0.2393], ["Ta", "8f", 0.1148, 0.3404, 0.73], ["O", "8f", 0.0572, 0.132, 0.5624], ["O", "8f", 0.0706, 0.3859, 0.0617], ["O", "8f", 0.1809, 0.3994, 0.4373], ["O", "8f", 0.1922, 0.1441, 0.8644]], "relaxed_in": "r²SCAN", "starting_structure": "a calculated one from the Materials Project"}, "values": {"has_imaginary_modes": true, "most_imaginary_frequency_cm-1": -22, "most_imaginary_at": "q = (1, 0, 0)", "highest_frequency_cm-1": 846, "optical_frequencies_at_gamma_cm-1": [30, 65, 79, 90, 98, 103, 108, 110, 119, 124, 128, 131, 144, 153, 155, 156, 158, 166, 168, 174, 186, 197, 198, 205, 212, 228, 232, 245, 246, 257, 267, 269, 272, 274, 277, 284, 292, 312, 321, 322, 337, 338, 361, 381, 385, 389, 392, 413, 420, 433, 452, 473, 475, 488, 506, 507, 517, 530, 530, 534, 535, 560, 577, 603, 612, 626, 632, 637, 669, 672, 726, 785, 792, 804, 845], "frequencies_at_zone_boundary_cm-1": {"q = (1, 0, 0)": [-22, 29, 35, 46, 75, 81, 83, 97, 101, 110, 112, 117, 119, 133, 134, 134, 151, 152, 158, 161, 164, 176, 180, 185, 194, 200, 209, 219, 232, 245, 252, 254, 257, 265, 268, 274, 282, 283, 284, 289, 294, 325, 334, 352, 357, 359, 372, 391, 392, 402, 408, 421, 439, 460, 463, 492, 494, 507, 509, 522, 523, 539, 544, 552, 556, 572, 587, 629, 629, 630, 666, 674, 726, 731, 792, 803, 807, 845], "q = (1/2, 1/2, 0)": [44, 54, 66, 70, 77, 85, 89, 94, 101, 110, 113, 128, 128, 138, 138, 141, 154, 156, 162, 166, 167, 175, 190, 198, 202, 213, 216, 217, 219, 221, 249, 251, 256, 259, 261, 265, 272, 274, 293, 299, 307, 330, 350, 354, 365, 369, 376, 384, 388, 394, 416, 423, 454, 457, 464, 469, 484, 514, 518, 528, 539, 543, 544, 545, 596, 599, 609, 620, 627, 628, 635, 660, 680, 742, 782, 805, 821, 844], "q = (1, 0, 1/2)": [59, 59, 70, 70, 91, 91, 97, 97, 106, 106, 120, 120, 126, 126, 131, 131, 145, 145, 153, 153, 170, 170, 191, 191, 194, 194, 200, 200, 229, 229, 245, 245, 247, 247, 268, 268, 285, 285, 303, 303, 321, 321, 337, 337, 343, 343, 363, 363, 416, 416, 422, 422, 439, 439, 476, 476, 495, 495, 511, 511, 523, 523, 573, 573, 598, 598, 602, 602, 642, 642, 663, 663, 703, 703, 798, 798, 822, 822], "q = (0, 0, 1/2)": [61, 61, 74, 74, 88, 88, 103, 103, 106, 106, 114, 114, 123, 123, 134, 134, 142, 142, 153, 153, 178, 178, 185, 185, 194, 194, 205, 205, 226, 226, 234, 234, 251, 251, 273, 273, 279, 279, 309, 309, 321, 321, 336, 336, 346, 346, 364, 364, 410, 410, 424, 424, 444, 444, 478, 478, 501, 501, 502, 502, 528, 528, 565, 565, 594, 594, 603, 603, 637, 637, 675, 675, 703, 703, 799, 799, 821, 821], "q = (1/2, 1/2, 1/2)": [75, 76, 80, 85, 89, 92, 95, 97, 104, 112, 117, 122, 127, 129, 133, 136, 136, 144, 154, 158, 186, 189, 193, 194, 202, 208, 211, 214, 223, 226, 237, 240, 246, 250, 266, 267, 291, 294, 309, 309, 323, 331, 334, 343, 345, 351, 352, 358, 404, 410, 416, 427, 430, 444, 481, 488, 501, 508, 510, 523, 526, 527, 547, 549, 563, 580, 632, 635, 640, 642, 661, 663, 696, 701, 793, 795, 825, 826]}, "dispersion_cm-1": {"(ζ, 0, 0)": {"ζ = 0": [0, 0, 0, 30, 65, 79, 92, 98, 103, 108, 112, 119, 126, 128, 131, 144, 153, 155, 156, 166, 168, 174, 179, 197, 197, 198, 205, 212, 229, 232, 246, 254, 257, 269, 272, 274, 277, 277, 292, 292, 312, 321, 337, 338, 355, 361, 385, 386, 389, 392, 413, 433, 439, 452, 473, 485, 488, 507, 517, 521, 530, 530, 534, 535, 560, 577, 612, 615, 626, 632, 669, 672, 721, 726, 792, 804, 808, 845], "ζ = 1/2*": [-14, 21, 28, 42, 61, 77, 94, 100, 100, 108, 112, 120, 124, 130, 132, 138, 151, 155, 156, 164, 166, 176, 182, 185, 195, 199, 207, 219, 230, 240, 246, 253, 258, 269, 270, 272, 279, 281, 289, 291, 303, 323, 336, 344, 357, 360, 377, 386, 394, 397, 411, 427, 439, 456, 468, 487, 498, 503, 508, 526, 526, 538, 538, 539, 559, 574, 598, 625, 627, 631, 668, 673, 724, 729, 792, 804, 807, 845], "ζ = 1": [-22, 29, 35, 46, 75, 81, 83, 97, 101, 110, 112, 117, 119, 133, 134, 134, 151, 152, 158, 161, 164, 176, 180, 185, 194, 200, 209, 219, 232, 245, 252, 254, 257, 265, 268, 274, 282, 283, 284, 289, 294, 325, 334, 352, 357, 359, 372, 391, 392, 402, 408, 421, 439, 460, 463, 492, 494, 507, 509, 522, 523, 539, 544, 552, 556, 572, 587, 629, 629, 630, 666, 674, 726, 731, 792, 803, 807, 845]}, "(0, ζ, 0)": {"ζ = 0": [0, 0, 0, 30, 65, 81, 90, 98, 103, 110, 112, 119, 124, 128, 131, 144, 153, 155, 158, 159, 168, 169, 184, 186, 197, 198, 205, 213, 228, 237, 245, 246, 257, 267, 269, 273, 274, 277, 284, 296, 312, 321, 322, 338, 355, 361, 381, 385, 392, 413, 413, 420, 451, 452, 475, 488, 506, 507, 509, 517, 530, 534, 535, 556, 560, 603, 611, 612, 626, 632, 637, 672, 715, 726, 785, 804, 814, 845], "ζ = 1/2*": [38, 62, 65, 72, 74, 86, 90, 90, 104, 110, 112, 125, 130, 137, 139, 145, 148, 158, 164, 164, 167, 175, 191, 199, 201, 212, 216, 217, 220, 221, 249, 253, 255, 259, 260, 264, 274, 276, 292, 298, 306, 329, 349, 355, 367, 368, 378, 382, 389, 394, 416, 423, 452, 456, 463, 473, 482, 514, 518, 529, 536, 543, 545, 546, 592, 603, 610, 621, 622, 628, 638, 660, 681, 742, 782, 805, 821, 844], "ζ = 1": [-22, 29, 35, 46, 75, 81, 83, 97, 101, 110, 112, 117, 119, 133, 134, 134, 151, 152, 158, 161, 164, 176, 180, 185, 194, 200, 209, 219, 232, 245, 252, 254, 257, 265, 268, 274, 282, 283, 284, 289, 294, 325, 334, 352, 357, 359, 372, 391, 392, 402, 408, 421, 439, 460, 463, 492, 494, 507, 509, 522, 523, 539, 544, 552, 556, 572, 587, 629, 629, 630, 666, 674, 726, 731, 792, 803, 807, 845]}, "(0, 0, ζ)": {"ζ = 0": [0, 0, 0, 30, 65, 79, 90, 98, 103, 108, 110, 119, 124, 128, 131, 144, 153, 155, 156, 159, 166, 168, 174, 189, 197, 198, 205, 212, 232, 240, 246, 253, 257, 269, 272, 274, 277, 280, 292, 299, 312, 321, 335, 337, 338, 361, 385, 389, 392, 411, 413, 428, 433, 452, 473, 488, 495, 507, 517, 519, 530, 534, 535, 560, 577, 584, 612, 625, 626, 632, 669, 672, 697, 726, 792, 804, 808, 845], "ζ = 1/12*": [-9, 14, 32, 40, 69, 79, 91, 97, 100, 109, 112, 119, 124, 128, 131, 145, 149, 154, 156, 160, 166, 166, 172, 188, 197, 200, 204, 211, 230, 240, 243, 258, 259, 268, 271, 274, 275, 285, 295, 296, 311, 320, 326, 335, 353, 359, 380, 390, 394, 410, 416, 428, 434, 449, 475, 489, 491, 506, 517, 521, 527, 535, 537, 560, 577, 585, 612, 625, 625, 633, 668, 674, 695, 727, 792, 805, 807, 844], "ζ = 1/4*": [30, 40, 70, 72, 84, 86, 90, 98, 101, 112, 118, 121, 123, 129, 131, 140, 145, 148, 151, 155, 159, 165, 179, 190, 196, 200, 204, 209, 225, 232, 242, 255, 258, 266, 266, 274, 280, 285, 298, 308, 313, 315, 327, 327, 345, 368, 369, 395, 401, 405, 416, 433, 437, 440, 478, 485, 492, 499, 513, 519, 527, 528, 554, 562, 580, 585, 610, 619, 627, 639, 664, 684, 687, 724, 795, 802, 810, 836], "ζ = 1/2": [61, 61, 74, 74, 88, 88, 103, 103, 106, 106, 114, 114, 123, 123, 134, 134, 142, 142, 153, 153, 178, 178, 185, 185, 194, 194, 205, 205, 226, 226, 234, 234, 251, 251, 273, 273, 279, 279, 309, 309, 321, 321, 336, 336, 346, 346, 364, 364, 410, 410, 424, 424, 444, 444, 478, 478, 501, 501, 502, 502, 528, 528, 565, 565, 594, 594, 603, 603, 637, 637, 675, 675, 703, 703, 799, 799, 821, 821]}}, "density_of_states": {"bin_width_cm-1": 50, "percent_of_modes": [1, 9, 12, 9, 10, 9, 7, 6, 6, 5, 7, 4, 5, 3, 2, 2, 3], "percent_imaginary": "<0.1"}, "mean_frequency_cm-1": null, "zero_point_energy_meV_per_atom": null, "vibrational_entropy_J_per_K_mol_atoms": null, "isochoric_heat_capacity_J_per_K_mol_atoms": null}, "ground_state": {"method": "r²SCAN", "program": "our DFT code", "energy_above_hull_meV_per_atom": 43, "magnetic_order": "ferromagnetic", "kind_of_order_is_decided_in_this_method": false}, "notes_on_the_results": {"notes": ["For the interpolation, each force constant, apart from the dipoles' part, which is summed by Ewald's method, is shared among its pair's periodic images, with weights that fall as the seventh power of their distance, and the shares are then adjusted to meet Born and Huang's conditions of rotational invariance and zero stress. That leaves the modes at the superlattice's own wavevectors as they were calculated.", "There are imaginary modes at 1 of the 6 wavevectors that were calculated. The lowest calculated mode is 22i cm⁻¹ at the zone-boundary point q = (1, 0, 0). It has 47% of its kinetic energy on Ta, 29% on O and 24% on Zn, and moves the atoms mostly along b. O moves furthest. So the crystal would probably distort at 0 K, unless zero-point motion prevents it. Heat can make such a structure stable, which harmonic phonons can't show.", "The optical frequencies at Γ are without the shift of the longitudinal modes, which takes none above the highest.", "The sums over the modes don't count as values, since they need every mode to be real. With every imaginary mode taken as a real one of the same size, the sums over the zone give a mean frequency of 346 cm⁻¹, a zero-point energy of 64.4 meV per atom, and at 298 K an entropy of 21.1 and a heat capacity of 19.3 J/(K·mol of atoms). The lowest gap in the spectrum runs from 743 to 782 cm⁻¹.", "The forces are those of its calculated ferromagnetic order at 0 K.", "The dispersion's lines are in the reciprocal axes of the conventional cell, and run from Γ up to the wave that doubles the primitive cell. A point with * is interpolated, which is least sure for the lowest branches, and can make a real mode imaginary, or an imaginary one real. At ζ = 0 the longitudinal modes have their shift for that direction.", "The remaining notes are on the crystal's structure and ground state.", "The magnetic order is undecided, since the lowest states are too close to rank with confidence.", "Without a U, the gap in r²SCAN of a compound with moments on an open d shell can be several times too narrow."]}, "run_times": {"this_property": ["Our DFT code, r²SCAN single point, 179 runs (spin-polarised): from 26 s (26 atoms, 192 k-points) to 8.5 min (52 atoms, 96 k-points) on 16 vCPUs, summing to 10 h.", "Our DFT code, PBEsol+U single point, 2 runs (26 atoms, 36 k-points, spin-polarised): 26 to 32 s each on 4 vCPUs (Intel Xeon).", "Our DFT code, PBEsol+U single point (26 atoms, 128 k-points, spin-polarised): 48 s on 16 vCPUs (Intel Xeon).", "Our DFT code, PBEsol+U search for the lowest filling of the orbitals (26 atoms, 9 k-points, spin-polarised, light settings): 51 s on 4 vCPUs (Intel Xeon).", "Our DFT code, PBEsol+U relaxation (26 atoms, 36 k-points, spin-polarised, 6 steps): 16 s on 16 vCPUs (Intel Xeon).", "Our DFT code, PBEsol+U single point with band energies, 2 runs (26 atoms, 128 k-points, spin-polarised): 24 s (bands at 11 k-points) and 42 s (bands at 75 k-points) on 16 vCPUs (Intel Xeon).", "Our DFT code, PBEsol+U DFPT permittivity and Born charges with their ground state (26 atoms, 48 k-points, further k-points of its own for the field's response, spin-polarised): 74 s on 16 vCPUs (Intel Xeon).", "phonopy, phonon spectrum and thermal properties from given force constants (26 atoms): 14 s on 4 vCPUs (AMD EPYC).", "phonopy, phonon spectrum and thermal properties from given force constants (26 atoms): 81 s on 1 vCPU (Intel Xeon).", "phonopy, phonon density of states from given force constants (26 atoms): 26 s on 1 vCPU (Intel Xeon).", "phonopy, phonon dispersion from given force constants (26 atoms): 1 s on 1 vCPU (Intel Xeon).", "Together these used 164 vCPU-hours."]}}